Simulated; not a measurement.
{"formula": "BPO4", "space_group": "I-4", "property": "phonon spectrum", "method": {"name": "harmonic phonons by finite displacements in r²SCAN", "program": "The DFT code for the forces and phonopy 4.13 for the interpolation, with our own scripts for the force constants and sums", "known_error": "In our tests of r²SCAN on insulators without moments, the highest optical frequency at Γ, without any longitudinal shift, was typically 1.3% from the measured one (91 crystals) and the entropy at 298 K 1.2% (62), with nine in ten within about 6 and 4%, but one soft polar mode was 30% too low."}, "notes": ["The force constants are from frozen waves at 10 distinct wavevectors, on a superlattice that is at least 12 Å across.", "The LO–TO splitting is from Born charges and ε∞ found by perturbation theory with r²SCAN.", "The optical frequencies at Γ are without the shift of the longitudinal modes.", "The sums over the modes are given whether or not the crystal survives to each temperature, and leave out anharmonicity and thermal expansion.", "An instability between the calculated wavevectors could be missed, as could a weak one to a uniform strain.", "The Debye temperature is that of a Debye spectrum with the same mean frequency, and can lie far from the usual one, which rests on the sound waves.", "The dispersion's lines are in the reciprocal axes of the conventional cell, and run from Γ up to the wave that doubles the primitive cell. A point with * is interpolated, which is least sure for the lowest branches, and can make a real mode imaginary. At ζ = 0 the longitudinal modes have their shift for that direction.", "Wavevectors q are in the reciprocal axes of the conventional cell.", "The remaining notes are on the crystal's structure and ground state.", "The gap in r²SCAN is typically 20 to 30% too narrow, by our tests."], "values": {"has_imaginary_modes": false, "highest_frequency_cm-1": 1273, "optical_frequencies_at_gamma_cm-1": [239, 239, 458, 483, 538, 601, 617, 617, 913, 926, 926, 1052, 1074, 1074, 1128], "highest_longitudinal_frequency_at_gamma_cm-1": 1273, "frequencies_at_zone_boundary_cm-1": {"q = (1/2, 0, 1/2)": [99, 100, 286, 302, 351, 400, 467, 493, 560, 593, 638, 911, 928, 969, 1060, 1083, 1179, 1240], "q = (0, 0, 1)": [100, 100, 366, 396, 396, 399, 476, 476, 491, 500, 682, 841, 981, 981, 1090, 1090, 1197, 1245], "q = (1/2, 1/2, 0)": [179, 181, 289, 296, 360, 391, 428, 479, 528, 586, 724, 864, 950, 952, 1064, 1083, 1186, 1247]}, "dispersion_cm-1": {"(ζ, 0, 0)": {"ζ = 0": [0, 0, 0, 239, 242, 458, 483, 538, 601, 617, 657, 913, 926, 980, 1052, 1074, 1128, 1273], "ζ = 1/4*": [74, 104, 136, 257, 263, 438, 477, 523, 586, 616, 657, 917, 925, 966, 1054, 1077, 1150, 1264], "ζ = 1/2": [99, 211, 246, 307, 323, 359, 467, 507, 560, 595, 666, 879, 940, 974, 1067, 1085, 1179, 1243], "ζ = 3/4*": [105, 191, 325, 329, 371, 401, 449, 492, 524, 550, 675, 844, 969, 983, 1082, 1095, 1189, 1241], "ζ = 1": [100, 100, 366, 396, 396, 399, 476, 476, 491, 500, 682, 841, 981, 981, 1090, 1090, 1197, 1245]}, "(ζ, ζ, 0)": {"ζ = 0": [0, 0, 0, 239, 242, 458, 483, 538, 601, 617, 657, 913, 926, 980, 1052, 1074, 1128, 1273], "ζ = 1/8*": [69, 79, 86, 243, 257, 449, 479, 530, 591, 612, 670, 914, 927, 968, 1053, 1075, 1141, 1270], "ζ = 1/4": [136, 141, 156, 260, 304, 423, 461, 521, 565, 601, 694, 904, 930, 956, 1055, 1077, 1164, 1260], "ζ = 3/8*": [170, 174, 226, 297, 362, 388, 426, 519, 524, 591, 715, 876, 941, 955, 1060, 1081, 1181, 1251], "ζ = 1/2": [179, 181, 289, 296, 360, 391, 428, 479, 528, 586, 724, 864, 950, 952, 1064, 1083, 1186, 1247]}, "(0, 0, ζ)": {"ζ = 0": [0, 0, 0, 239, 239, 458, 483, 581, 617, 617, 625, 926, 926, 957, 1074, 1074, 1128, 1264], "ζ = 1/4*": [58, 58, 100, 252, 252, 458, 483, 573, 602, 602, 631, 936, 936, 938, 1075, 1075, 1140, 1263], "ζ = 1/2": [90, 90, 201, 295, 295, 455, 485, 548, 563, 563, 650, 898, 958, 958, 1080, 1080, 1165, 1257], "ζ = 3/4*": [99, 99, 297, 355, 355, 438, 488, 512, 512, 516, 671, 858, 975, 975, 1086, 1086, 1187, 1250], "ζ = 1": [100, 100, 366, 396, 396, 399, 476, 476, 491, 500, 682, 841, 981, 981, 1090, 1090, 1197, 1245]}}, "density_of_states": {"bin_width_cm-1": 100, "percent_of_modes": [2, 9, 9, 10, 12, 12, 7, 1, 4, 13, 11, 6, 6]}, "mean_frequency_cm-1": 650, "mean_frequency_by_element_cm-1": {"B": 842, "P": 671, "O": 597}, "debye_temperature_of_the_mean_frequency_K": 1247, "widest_gap_cm-1": 115, "branch_groups": [{"branches": 10, "range_cm-1": [0, 618], "kinetic_energy_percent": {"O": 78, "P": 15}}, {"branches": 1, "range_cm-1": [625, 724], "kinetic_energy_percent": {"O": 66, "P": 28}}, {"branches": 3, "range_cm-1": [839, 983], "kinetic_energy_percent": {"B": 63, "O": 32}}, {"branches": 2, "range_cm-1": [1052, 1096], "kinetic_energy_percent": {"O": 61, "P": 36}}, {"branches": 1, "range_cm-1": [1128, 1197], "kinetic_energy_percent": {"O": 69, "B": 30}}, {"branches": 1, "range_cm-1": [1239, 1273], "kinetic_energy_percent": {"O": 67, "P": 28}}], "zero_point_energy_meV_per_atom": 120.9, "vibrational_free_energy_meV_per_atom": {"50 K": 121, "100 K": 120, "200 K": 116, "298 K": 108, "600 K": 58, "1000 K": -56}, "vibrational_entropy_J_per_K_mol_atoms": {"50 K": 0.4, "100 K": 1.8, "200 K": 5.9, "298 K": 10.1, "600 K": 21.7, "1000 K": 32.7}, "isochoric_heat_capacity_J_per_K_mol_atoms": {"50 K": 1.0, "100 K": 3.5, "200 K": 8.7, "298 K": 12.8, "600 K": 19.9, "1000 K": 22.8}, "isochoric_specific_heat_at_298_K_J_per_g_K": 0.727, "mean_on_site_force_constant_N_per_m": {"B": 498, "P": 1085, "O": 453}, "rms_displacement_along_one_axis_at_298_K_Å": {"B": 0.069, "P": 0.06, "O": 0.079}, "rms_displacement_along_one_axis_at_0_K_Å": {"B": 0.05, "P": 0.038, "O": 0.053}, "rms_displacement_by_axis_at_298_K_Å": {"B": {"c": 0.068, "perpendicular to c": 0.069}, "P": {"c": 0.059, "perpendicular to c": 0.061}, "O": {"c": 0.083, "perpendicular to c": 0.077}}}, "structure": {"cell": {"a": 4.351, "c": 6.66}, "sites": [["B", "2a", 0, 0, 0], ["P", "2c", 0, 0.5, 0.25], ["O", "8g", 0.1387, 0.2414, 0.1231]], "relaxed_in": "r²SCAN", "starting_structure": "a measured one from the Crystallography Open Database"}, "ground_state": {"method": "r²SCAN", "program": "dft", "energy_above_hull_meV_per_atom": 0, "magnetic_order": "none"}, "notes_on_the_results": {"notes": ["The zone's boundary is listed only where a wave doubles the cell. The softest mode there has 66% of its kinetic energy on O and 27% on P. O moves furthest."]}, "run_times": {"this_property": ["r²SCAN single point, 43 runs: from 5 s (6 atoms, 256 k-points) to 16 s (12 atoms, 128 k-points) on 4 vCPUs (AMD EPYC), summing to 7.5 min.", "r²SCAN single point, 55 runs (24 atoms, 64 k-points): 7 to 11 s each on 16 vCPUs (AMD EPYC), summing to 8.3 min.", "r²SCAN DFPT permittivity and Born charges with their ground state (6 atoms, 144 k-points, further k-points of its own for the field's response): 6 s on 4 vCPUs (AMD EPYC).", "phonopy, phonon spectrum and thermal properties from given force constants (6 atoms): 5 s on 4 vCPUs (AMD EPYC).", "phonopy, phonon density of states from given force constants (6 atoms): 4 s on 4 vCPUs (AMD EPYC).", "phonopy, phonon dispersion from given force constants (6 atoms): 2 s on 4 vCPUs (AMD EPYC).", "Together these used 2.7 vCPU-hours."]}}